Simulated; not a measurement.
{"formula": "Cs2SeCl6", "space_group": "Fm-3m", "property": "Bader charges", "method": {"name": "r²SCAN+rVV10, with Bader's analysis of the density", "program": "our DFT code", "known_error": "In our tests on over 100 crystals, our DFT code's and VASP's mean charges of an element differed by 0.01 e in the median, and by about 0.3 e at most, in perchlorates, where our DFT code's match a calculation with all the electrons."}, "notes": ["A Bader charge is not an oxidation state: in a salt it's usually smaller, and in an alloy it also counts how the atoms share the space.", "Our own script averages the atoms' charges, and gives any maximum of the density on a bond between two like atoms of a non-metal or metalloid to those atoms.", "The remaining notes are on the crystal's structure and ground state.", "The gap of a halide in r²SCAN+rVV10 is typically 25 to 35% too narrow, by our tests."], "structure": {"cell": {"a": 10.204}, "sites": [["Cs", "8c", 0.25, 0.25, 0.25], ["Se", "4a", 0, 0, 0], ["Cl", "24e", 0.2373, 0, 0]], "relaxed_in": "r²SCAN+rVV10", "starting_structure": "a measured one from the Crystallography Open Database"}, "values": {"mean_charges_e": {"Cs": 0.88, "Se": 1.27, "Cl": -0.5}, "mean_basin_volumes_Å3": {"Cs": 35.1, "Se": 13.4, "Cl": 30.2}}, "ground_state": {"method": "r²SCAN+rVV10", "program": "our DFT code", "energy_above_hull_meV_per_atom": 0, "magnetic_order": "none"}, "run_times": {"this_property": ["Our DFT code, r²SCAN+rVV10 single point with Bader charges (9 atoms, 5×5×5 k-mesh): 9 s on 4 vCPUs (AMD EPYC)."]}}